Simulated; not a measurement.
{"material": "amorphous SiO₂/largely crystalline HfO₂ with an oxide layer of Sm, at 3.6×10¹⁴ cations/cm²", "family": "thinner and thicker dipole layers between amorphous silica and largely crystalline hafnia", "design": {"dopant": "Sm", "codopant": null, "share": 50, "cations": 4}, "added_cations_1e14_per_cm2": {"Sm": 3.63}, "method": "Learned potentials made this structure. NEP89 quenched the two films, and PET-MAD relaxed them, and then, with every mass set to 25 u, melted the middle of the stack at 5000 K, held it at 3200 K for 4.5 ps, cooled it to 1400 K in 9 ps and then to 100 K, and relaxed it. r²SCAN in our DFT code at 500 eV (PAW, Γ point, dipole correction) then relaxed it for up to 12 steps, towards 0.12 eV/Å. Atoms tagged 0 stayed where the potentials put them, and those tagged 2 moved as one body. The undoped stacks' and crystalline oxides' values were calculated beforehand in our DFT code, with the same PAW files. A threshold shift is the vacuum step of a blank, which is the same stack with a layer of HfO₂, less this stack's. The learned potential is poor for open 4f shells, so it melted Y in place of Sm, and only the DFT relaxation tells the two apart. There Sm is trivalent, with its 4f electrons held in the core, so their levels are left out of the gap. The blank's layer has as many cations as this one. What HSE06 adds to the blank is taken from a blank with eight. No cell was tested for whether bonds still join the silica to the hafnia.", "check_against_measurements": "At this dose the method failed its check. With La, Al and Y, mean shifts from the blank were 0.165 V off, where predicting no shift gives 0.166, though the three came out in the measured order. From the stack with no layer, which wasn't the check's zero, they were 0.05 V off. The measured values were interpolated or scaled from other doses, and the other elements and quantities are unchecked at this one. No measured shift was compared for Sm.", "limits": "There is no silicon channel, gate metal or fixed charge, and the layer was put at the interface by hand. The potentials have no explicit long-range electrostatics. PET-MAD's energies favour large dipoles more than r²SCAN's do, so it probably exaggerates differences between layers. The slab's free faces can set its gap. The melt's height is fixed by an assumed volume for each oxide, which the added thickness mostly repeats.", "note": "This is one small glass. Its step scatters from glass to glass by 0.6 to 1.2 V, depending on the layer, so only the mean of many is a prediction. A state's shares are as our DFT code divides it among the atoms, and another division would give other shares.", "caution": "Some of these results are doubtful; see the notes after them.", "zero_of_the_shifts": "The blank only adds HfO₂ to HfO₂, which should shift nothing, yet its vacuum step lies 0.21 ± 0.05 V from that of the stack with no layer, for an unknown cause. So the zero of these shifts is unsure by about that much, and those from the blank were mostly more negative than the measured ones.", "threshold_shift_of_all_cells_V": {"mean": -0.344, "standard_error": 0.074, "cells": 128, "mean_from_the_stack_with_no_layer": -0.13}, "r2SCAN": {"vacuum_step_hafnia_less_silica_eV": -1.72, "slab_gap_eV": 4.11, "highest_filled_state_shares": {"O": 0.95, "Si": 0.01, "Hf": 0.03, "Sm": 0.02}, "lowest_empty_state_shares": {"O": 0.41, "Si": 0.0, "Hf": 0.53, "Sm": 0.06}, "threshold_shift_V": -0.272, "largest_force_left_eV_per_angstrom": 0.062, "dopants": {"Sm": {"effective_coordination_number": 5.08, "oxygen_bond_angstrom": 2.32, "share_of_its_oxygens_on_Si": 0.39, "share_of_its_oxygens_on_Hf": 0.67}}, "Si_O_Si_bridges": 43, "oxygens_on_one_Si": 11, "O_O_bonds": 0}, "structure_from_the_learned_potentials": {"cell_angstrom": [10.5, 10.5, 28.0], "elements": "O O O Si O Si O Si O O O Si Si O Si O Si O O Si O O O Si Si O O O Si Si O Si O Si O Si O Si O Si O O Si O Si O O O O Si O O O O O O O O O O Si O Si O Si O O O O O Si O Hf Hf O Hf O O O O O O Hf O Hf Hf O Hf O Hf O O O O O Hf Hf Hf O O Hf O Hf O O O O Hf Hf O O O Hf O O O Hf O O Hf O O O Hf O O O O O O Hf O Hf O O O Hf O O Hf O O Hf O Sm O Sm Sm O Sm O O O O", "tags": "1110100110100011111010010000001110010101011001001011010100111100100011102221121221221211112211121112121211212121221211222122212121112122121212211111111111", "positions_angstrom": [[2.451, 5.859, 10.04], [0.455, 0.184, 12.116], [1.856, 0.407, 9.96], [3.048, 6.274, 8.597], [6.266, 8.349, 10.026], [3.704, 4.766, 6.132], [3.866, 1.414, 7.642], [3.186, 1.209, 13.989], [8.689, 9.37, 12.43], [5.513, 8.206, 5.517], [5.628, 5.684, 9.907], [8.765, 9.824, 6.45], [5.03, 0.634, 8.459], [2.208, 0.648, 5.693], [10.076, 9.42, 11.559], [4.674, 8.526, 12.059], [5.627, 7.162, 9.143], [7.183, 10.46, 14.411], [8.44, 1.764, 10.005], [8.962, 6.721, 6.641], [7.395, 6.454, 14.455], [8.94, 5.704, 7.921], [10.147, 10.12, 5.605], [1.495, 6.858, 11.02], [7.987, 1.631, 8.436], [7.657, 6.452, 5.67], [0.04, 3.918, 9.078], [5.44, 9.821, 7.568], [5.764, 9.775, 5.961], [8.961, 4.293, 8.717], [0.054, 7.855, 11.766], [5.423, 9.436, 10.964], [10.057, 9.631, 9.938], [3.611, 1.467, 6.042], [2.461, 5.691, 5.529], [7.368, 5.384, 15.645], [8.666, 0.412, 7.64], [8.126, 2.553, 11.4], [1.766, 6.825, 7.776], [1.097, 9.592, 9.331], [6.324, 6.992, 7.714], [8.098, 4.83, 9.943], [1.608, 1.126, 11.396], [6.371, 1.542, 8.509], [6.106, 6.777, 6.109], [8.186, 1.536, 12.628], [8.414, 3.063, 7.787], [5.112, 5.533, 5.706], [1.709, 8.239, 10.024], [1.471, 6.856, 6.167], [4.674, 10.487, 9.915], [6.438, 10.411, 11.758], [4.819, 0.511, 5.365], [0.36, 5.493, 11.288], [8.879, 8.308, 7.046], [2.879, 1.11, 12.396], [3.632, 4.993, 7.752], [3.628, 3.132, 5.719], [2.304, 6.733, 12.444], [9.4, 3.549, 11.656], [7.578, 0.054, 12.891], [3.885, 5.49, 14.514], [1.202, 9.896, 6.112], [1.726, 8.403, 5.632], [6.762, 4.976, 10.834], [1.096, 9.805, 7.716], [4.09, 7.516, 8.795], [7.354, 10.024, 5.633], [6.704, 3.413, 11.37], [1.269, 2.719, 11.147], [0.243, 3.916, 10.755], [10.402, 6.494, 5.899], [4.279, 9.447, 22.201], [9.536, 9.442, 22.213], [5.426, 0.694, 22.635], [2.981, 9.254, 18.577], [1.949, 4.151, 19.079], [0.5, 2.442, 20.816], [2.225, 7.706, 15.2], [5.752, 5.946, 20.816], [5.422, 4.196, 22.63], [4.586, 2.193, 17.005], [4.275, 5.943, 22.2], [8.282, 2.442, 20.63], [3.264, 9.346, 15.471], [1.617, 0.694, 21.098], [7.17, 4.056, 18.967], [1.849, 5.999, 14.222], [4.397, 9.775, 17.187], [0.19, 4.044, 16.561], [0.503, 9.444, 20.818], [8.277, 5.945, 20.629], [2.182, 0.735, 18.844], [1.765, 9.493, 16.994], [3.791, 4.59, 17.426], [1.612, 7.692, 21.094], [8.314, 5.779, 18.48], [3.104, 2.618, 18.339], [4.081, 7.454, 18.267], [2.986, 0.698, 22.573], [4.47, 3.896, 15.653], [0.179, 7.688, 22.628], [2.627, 5.935, 18.425], [5.422, 7.694, 22.631], [1.612, 2.545, 17.025], [7.248, 0.83, 18.75], [8.24, 0.694, 22.591], [5.757, 7.88, 17.228], [4.276, 2.443, 22.203], [4.447, 0.244, 14.471], [3.025, 5.94, 20.611], [9.691, 9.783, 16.764], [1.613, 4.192, 21.096], [3.031, 9.455, 20.613], [9.547, 2.245, 16.789], [5.757, 9.447, 20.821], [8.53, 2.471, 18.605], [6.72, 6.104, 16.996], [2.982, 4.195, 22.569], [9.534, 2.439, 22.212], [0.497, 5.941, 20.812], [6.977, 7.75, 19.011], [8.237, 7.694, 22.586], [6.867, 4.194, 21.112], [0.179, 4.191, 22.63], [0.93, 4.283, 14.759], [3.029, 2.442, 20.612], [9.847, 0.719, 18.896], [2.983, 7.696, 22.563], [9.698, 4.275, 18.539], [8.455, 9.457, 18.413], [6.431, 4.083, 15.345], [9.531, 5.94, 22.212], [3.592, 2.708, 14.37], [8.236, 4.193, 22.586], [8.286, 9.452, 20.63], [0.478, 0.747, 17.281], [0.183, 0.691, 22.633], [1.69, 7.737, 19.003], [6.871, 0.695, 21.115], [7.054, 9.354, 16.977], [5.756, 2.444, 20.822], [6.866, 7.695, 21.113], [1.194, 5.829, 17.01], [5.268, 6.958, 13.415], [8.824, 5.054, 16.291], [0.212, 7.831, 16.383], [9.084, 6.52, 12.816], [2.037, 0.434, 14.863], [6.031, 0.564, 16.091], [4.986, 8.061, 15.325], [9.344, 7.516, 18.108], [10.406, 6.8, 14.434], [6.97, 5.997, 12.056]]}, "structure_after_r2SCAN": {"cell_angstrom": [10.5, 10.5, 28.0], "elements": "O O O Si O Si O Si O O O Si Si O Si O Si O O Si O O O Si Si O O O Si Si O Si O Si O Si O Si O Si O O Si O Si O O O O Si O O O O O O O O O O Si O Si O Si O O O O O Si O Hf Hf O Hf O O O O O O Hf O Hf Hf O Hf O Hf O O O O O Hf Hf Hf O O Hf O Hf O O O O Hf Hf O O O Hf O O O Hf O O Hf O O O Hf O O O O O O Hf O Hf O O O Hf O O Hf O O Hf O Sm O Sm Sm O Sm O O O O", "tags": "1110100110100011111010010000001110010101011001001011010100111100100011102221121221221211112211121112121211212121221211222122212121112122121212211111111111", "positions_angstrom": [[2.479, 5.842, 10.036], [0.552, 0.185, 12.114], [1.913, 0.424, 9.938], [3.048, 6.274, 8.597], [6.256, 8.314, 10.04], [3.704, 4.766, 6.132], [3.866, 1.414, 7.642], [3.294, 1.292, 13.94], [8.791, 9.332, 12.376], [5.513, 8.206, 5.517], [5.622, 5.645, 9.868], [8.765, 9.824, 6.45], [5.03, 0.634, 8.459], [2.208, 0.648, 5.693], [10.196, 9.411, 11.552], [4.602, 8.627, 12.026], [5.62, 7.14, 9.137], [7.298, 10.354, 14.341], [8.484, 1.752, 9.991], [8.962, 6.721, 6.641], [7.449, 6.509, 14.417], [8.94, 5.704, 7.921], [10.147, 10.12, 5.605], [1.58, 6.875, 11.029], [7.987, 1.631, 8.436], [7.657, 6.452, 5.67], [0.04, 3.918, 9.078], [5.44, 9.821, 7.568], [5.764, 9.775, 5.961], [8.961, 4.293, 8.717], [0.214, 7.861, 11.771], [5.434, 9.45, 10.94], [10.136, 9.616, 9.939], [3.611, 1.467, 6.042], [2.461, 5.691, 5.529], [7.444, 5.464, 15.619], [8.666, 0.412, 7.64], [8.164, 2.533, 11.383], [1.766, 6.825, 7.776], [1.17, 9.593, 9.324], [6.324, 6.992, 7.714], [8.107, 4.842, 9.955], [1.677, 1.148, 11.373], [6.371, 1.542, 8.509], [6.106, 6.777, 6.109], [8.251, 1.505, 12.601], [8.414, 3.063, 7.787], [5.112, 5.533, 5.706], [1.809, 8.251, 10.015], [1.471, 6.856, 6.167], [4.688, 10.507, 9.915], [6.532, 10.365, 11.694], [4.819, 0.511, 5.365], [0.423, 5.49, 11.281], [8.879, 8.308, 7.046], [2.961, 1.189, 12.352], [3.632, 4.993, 7.752], [3.628, 3.132, 5.719], [2.441, 6.678, 12.428], [9.418, 3.567, 11.647], [7.669, 0.002, 12.825], [3.896, 5.532, 14.62], [1.202, 9.896, 6.112], [1.726, 8.403, 5.632], [6.734, 4.918, 10.806], [1.096, 9.805, 7.716], [4.09, 7.516, 8.795], [7.354, 10.024, 5.633], [6.721, 3.35, 11.327], [1.288, 2.722, 11.119], [0.272, 3.923, 10.742], [10.402, 6.494, 5.899], [4.374, 9.536, 22.161], [9.631, 9.531, 22.173], [5.521, 0.783, 22.595], [3.044, 9.337, 18.529], [1.999, 4.247, 19.039], [0.595, 2.531, 20.776], [2.287, 7.834, 15.045], [5.846, 6.034, 20.776], [5.517, 4.285, 22.59], [4.629, 2.265, 16.993], [4.37, 6.032, 22.16], [8.377, 2.531, 20.59], [3.34, 9.437, 15.423], [1.712, 0.783, 21.058], [7.254, 4.149, 18.931], [1.899, 6.019, 14.22], [4.48, 9.846, 17.169], [0.26, 4.11, 16.498], [0.598, 9.532, 20.778], [8.372, 6.034, 20.589], [2.242, 0.818, 18.814], [1.84, 9.586, 16.939], [3.893, 4.655, 17.447], [1.707, 7.781, 21.054], [8.392, 5.869, 18.445], [3.164, 2.716, 18.319], [4.142, 7.531, 18.241], [3.081, 0.787, 22.533], [4.573, 3.949, 15.671], [0.274, 7.777, 22.588], [2.702, 6.014, 18.378], [5.517, 7.783, 22.591], [1.682, 2.636, 16.993], [7.328, 0.919, 18.718], [8.335, 0.783, 22.551], [5.818, 7.96, 17.206], [4.372, 2.532, 22.163], [4.536, 0.291, 14.392], [3.12, 6.029, 20.571], [9.735, 9.916, 16.755], [1.708, 4.281, 21.056], [3.126, 9.543, 20.573], [9.608, 2.329, 16.742], [5.852, 9.536, 20.781], [8.622, 2.564, 18.568], [6.792, 6.188, 16.959], [3.077, 4.284, 22.529], [9.629, 2.528, 22.172], [0.592, 6.03, 20.772], [7.043, 7.827, 18.983], [8.332, 7.783, 22.546], [6.962, 4.283, 21.072], [0.274, 4.28, 22.59], [0.968, 4.289, 14.69], [3.124, 2.53, 20.572], [9.942, 0.842, 18.875], [3.078, 7.785, 22.523], [9.777, 4.364, 18.494], [8.531, 9.547, 18.392], [6.536, 4.131, 15.352], [9.626, 6.029, 22.172], [3.759, 2.773, 14.331], [8.331, 4.282, 22.546], [8.381, 9.54, 20.59], [0.563, 0.845, 17.252], [0.278, 0.78, 22.593], [1.76, 7.818, 18.953], [6.966, 0.784, 21.075], [7.146, 9.403, 16.963], [5.851, 2.533, 20.782], [6.962, 7.784, 21.073], [1.336, 5.886, 16.882], [5.219, 6.983, 13.36], [8.912, 5.165, 16.253], [0.235, 7.924, 16.282], [9.112, 6.455, 12.693], [2.139, 0.562, 14.838], [6.182, 0.673, 16.042], [5.05, 8.138, 15.325], [9.415, 7.609, 18.116], [10.468, 6.784, 14.351], [6.904, 5.907, 12.05]]}, "notes_on_the_results": {"known_limit": "Where our DFT code holds a lanthanide's 4f shell in the core, it uses pslibrary's PAW files with an added f projector. That projector was set by agreement with VASP, so a repeat in VASP isn't wholly independent. "}, "run_times": ["melt and quench of 2 cells with the learned potential PET-MAD, 64 runs (154 atoms): 2,962 to 6,970 s each on 4 vCPUs (AMD EPYC).", "r²SCAN relaxation in our DFT code, 128 runs (154 atoms): 125 to 928 s each on 16 vCPUs (AMD EPYC, Intel Xeon).", "HSE06 single point in our DFT code, 4 runs (154 atoms): 391 to 704 s each on 16 vCPUs (AMD EPYC, Intel Xeon)."]}